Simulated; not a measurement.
{"formula": "C14H7F4NO", "space_group": "P-1", "property": "refractive index and optical absorption", "method": {"name": "r²SCAN+rVV10 by independent particles, moved to HSE06's gap, without excitons, local fields, phonons or spin–orbit coupling", "program": "dft", "known_error": "In our tests on three crystals of molecules or rare-gas atoms the refractive index was 6 to 9% too high, partly because their relaxed cells are denser than the measured ones."}, "notes": ["Local fields, which are strong in a molecule or a molecular ion, would lower the index most along its bonds, and can halve the birefringence, though they hardly changed a carbonate's.", "The onsets rest on HSE06's gap, which is too narrow in such crystals, and leave out excitons, which lower a real edge and so take back much of that error, or reverse it. In our two tests, that gap lay 0.3 and 0.4 eV above the measured edge of absorption.", "Coordinates of k are in the reciprocal axes of the conventional cell.", "The remaining notes are on the crystal's structure and ground state.", "In a crystal of molecules, the gap in r²SCAN+rVV10 was typically 35 to 45% narrower than by G₀W₀ in our tests."], "structure": {"cell": {"a": 6.161, "b": 7.117, "c": 12.09, "alpha": 88.11, "beta": 80.51, "gamma": 87.41}, "sites": [["C", "2i", 0.0567, 0.3248, 0.2171], ["C", "2i", 0.0852, 0.2515, 0.4104], ["C", "2i", 0.0995, 0.1816, 0.6051], ["C", "2i", 0.1035, 0.1161, 0.8024], ["C", "2i", 0.1133, 0.8062, 0.1716], ["C", "2i", 0.1239, 0.7443, 0.3694], ["C", "2i", 0.1391, 0.6806, 0.5553], ["C", "2i", 0.1655, 0.6092, 0.7494], ["C", "2i", 0.1808, 0.2571, 0.2952], ["C", "2i", 0.2015, 0.1827, 0.4936], ["C", "2i", 0.2056, 0.1114, 0.6937], ["C", "2i", 0.2234, 0.74, 0.255], ["C", "2i", 0.2605, 0.61, 0.6394], ["C", "2i", 0.3511, 0.283, 0.0662], ["H", "2i", 0.2537, 0.5547, 0.8147], ["H", "2i", 0.3502, 0.2076, 0.2719], ["H", "2i", 0.3775, 0.3097, -0.0238], ["H", "2i", 0.3708, 0.1313, 0.4721], ["H", "2i", 0.3823, 0.1333, 0.0836], ["H", "2i", 0.4271, 0.5535, 0.6132], ["H", "2i", 0.4624, 0.3654, 0.1049], ["O", "2i", 0.1277, 0.3387, 0.1056], ["N", "2i", 0.2382, 0.6783, 0.448], ["F", "2i", 0.203, 0.0464, 0.8855], ["F", "2i", 0.2073, 0.7992, 0.0644], ["F", "2i", 0.4108, 0.0364, 0.6705], ["F", "2i", 0.428, 0.6661, 0.2269]], "relaxed_in": "r²SCAN+rVV10", "starting_structure": "a measured one from the Crystallography Open Database"}, "values": {"refractive_index_at_long_wavelengths": 1.95, "electronic_permittivity": 3.79, "refractive_index_at_589_nm": 2.1, "refractive_index_at_589_nm_by_polarisation": {"at 23° from b": 1.52, "at 29° from a": 2.07, "at 14° from c": 2.59}, "birefringence_at_long_wavelengths": 0.835, "birefringence_at_589_nm": 1.068, "abbe_number": 5.3, "onset_of_direct_absorption_at_1_per_μm_eV": 2.8, "onset_above_band_gap_eV": 0.0, "onset_of_direct_absorption_at_10_per_μm_eV": 2.8, "direct_absorption_at_589_nm_per_μm": 0, "efficiency_of_an_ideal_solar_cell_0.5_μm_thick_by_direct_absorption_percent": 5.7}, "ground_state": {"method": "r²SCAN+rVV10", "program": "dft", "energy_above_hull_meV_per_atom": 354, "magnetic_order": "none"}, "notes_on_the_results": {"notes": ["Every transition is moved up by 0.63 eV, which makes the least direct gap 2.80 eV, as in HSE06. That is also its band gap.", "The transition across r²SCAN+rVV10's least direct gap, at the zone-boundary point k = (0.5, 0.5, 0), is weak: its Kane energy 2|p|²/m is 0.25 eV, as a mean over polarisations. The first transition at that point whose mean Kane energy is 1 eV or more lies 1.06 eV higher. But absorption is strong just above that gap, so the transition across the least direct gap doesn't describe the edge.", "Some polarisation reaches 1 per μm at 2.80 eV, and each has done so by 3.53 eV. But they don't all reach it at once until 4.40 eV.", "Up to 10 eV, the mean ε₂, smoothed by 0.1 eV, has 7 peaks, of which the lowest in energy and the most prominent are 1.8 at 3.0 eV, 9.1 at 3.8 eV, 11 at 4.5 eV and 2.5 at 5.2 eV.", "Sunlight (AM1.5G) offers 3.1 mA/cm² above the band gap of 2.80 eV, of which a film 500 nm thick on a mirror, with no reflection at its front, absorbs 2.5. With only the radiative loss of a perfect absorber with that gap, a film's efficiency would be 5.7%.", "The remaining notes are on the crystal's structure and ground state.", "Its volume ends 8% smaller than in the measured structure from which it began. The calculation leaves out thermal and zero-point expansion."]}, "run_times": {"this_property": ["HSE06 single point with band energies (54 atoms, 24 k-points, bands at 4 k-points): 19 s on 32 vCPUs (AMD EPYC).", "r²SCAN+rVV10 single point with independent-particle optics (54 atoms, 36 k-points, 18-point k-mesh for the optics, 230 bands, k·p interpolation between the k-points): 32 s on 16 vCPUs (AMD EPYC).", "r²SCAN+rVV10 single point with independent-particle optics (54 atoms, 36 k-points, 1 k-point for the optics, 70 empty bands): 27 s on 16 vCPUs (AMD EPYC).", "Together these used 26 vCPU-minutes."]}}